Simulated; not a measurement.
{"formula": "Mn3B4", "space_group": "Immm", "property": "surface energy and work function", "of": {"face": "(1 1 2)", "termination": "B, with MnB at 0.18 Å beneath it as cut"}, "method": {"name": "r²SCAN on a slab", "program": "dft", "known_error": "In our r²SCAN tests on four faces of Fe and Ni, work functions were 0.25 to 1.0 eV too low, and Fe's mean surface energy matched measurement; other magnets' are untested."}, "notes": ["The slab was started in the crystal's magnetic order, and no other was tried at the face.", "The surface stress is rough: in our test on one face of a metal, it went from 0.8 to 1.9 N/m with the mesh and the thickness.", "The moments are sizes, for each element's outermost atoms, however deep those lie. Each is within a sphere whose radius is about 0.4 of its atom's shortest bond, so a change in that bond at the face changes the value by that alone.", "The cut breaks 42.1 Mn–B (2.16 to 2.36 Å), 35.1 Mn–Mn (2.65 to 3.00 Å) and 7.0 B–B (1.76 Å) bonds per nm², for the two new faces together.", "The slab is bare and stoichiometric. A learned potential (PET-OMat) chose its cut and starting positions, from which r²SCAN relaxed it. A reconstruction may have been missed, and no other thickness was tried.", "The remaining notes are on the crystal's structure and ground state.", "r²SCAN can give a metal moments that are too large, or that the real one lacks, and can choose the wrong order."], "structure": {"cell": {"a": 2.943, "b": 3.004, "c": 12.876}, "sites": [["Mn", "2a", 0, 0, 0], ["Mn", "4j", 0.5, 0, 0.1874], ["B", "4i", 0, 0, 0.4334], ["B", "4j", 0.5, 0, 0.3585]], "relaxed_in": "r²SCAN", "starting_structure": "a calculated one from the Materials Project", "slab": {"atoms": 42, "thickness_A": 12.0, "surface_cell": {"a": 4.21, "b": 6.77, "gamma": 90.4}}}, "values": {"surface_energy_J_per_m2": 2.21, "work_function_eV": 4.81, "tensile_surface_stress_averaged_over_directions_N_per_m": 4.4, "outer_atoms_move_out_from_slab_middle_A": {"B": -0.07}, "moment_within_spheres_of_topmost_atoms_μB": {"Mn": 2.83}, "their_moment_within_spheres_in_the_crystal_μB": {"Mn": 2.34}}, "ground_state": {"method": "r²SCAN", "program": "dft", "energy_above_hull_meV_per_atom": 20, "magnetic_order": "ferromagnetic"}, "run_times": {"this_property": ["The learned potential PET-OMat, first guess at the structure, which DFT may not use (7 atoms): 7 s on 4 vCPUs (Intel Xeon).", "The learned potential PET-OMat, screening and relaxations of candidate slabs, 3 runs (at most 96 atoms): from 35 s (1 face) to 2.9 min (14 faces) on 16 vCPUs, summing to 4.2 min.", "r²SCAN relaxation in a fixed cell, 4 runs (spin-polarised, cell with vacuum): from 15 s (14 atoms, 156 k-points, 5 steps) to 2.1 min (56 atoms, 39 k-points, 7 steps) on 16 vCPUs (AMD EPYC), summing to 5.8 min.", "r²SCAN single point, 8 runs (spin-polarised): from 17 s (14 atoms, 342 k-points, cell with vacuum) to 2.3 min (28 atoms, 152 k-points, cell with vacuum) on 16 vCPUs (AMD EPYC), summing to 8.7 min.", "Together these used 5.0 vCPU-hours.", "These runs were for 4 cuts of its faces together."]}}